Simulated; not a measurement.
{"formula": "Ba3In2Si2", "space_group": "Immm", "property": "band gap", "method": {"name": "HSE06, without phonons or spin–orbit coupling", "program": "dft", "known_error": "In our tests HSE06 closed several narrow gaps, of up to 0.3 eV, and an optical one of 0.75 eV. A zero can also be false where the real crystal has a lower symmetry."}, "structure": {"cell": {"a": 4.471, "b": 5.164, "c": 20.664}, "sites": [["Ba", "2a", 0, 0, 0], ["Ba", "4j", 0.5, 0, 0.1861], ["In", "4i", 0, 0, 0.4319], ["Si", "4j", 0.5, 0, 0.3595]], "relaxed_in": "r²SCAN", "starting_structure": "a calculated one from the Open Quantum Materials Database"}, "values": {"band_gap_eV": 0.0, "band_gap_with_spin_orbit_eV": null}, "ground_state": {"method": "r²SCAN", "program": "dft", "energy_above_hull_meV_per_atom": 61, "band_gap_eV": 0.0, "magnetic_order": "none"}, "notes_on_the_results": {"notes": ["HSE06 with spin–orbit coupling wasn't run, since so plain a metal would have no gap with it either."]}, "run_times": {"this_property": ["HSE06 single point with band energies (7 atoms, 64 k-points, bands at 8 k-points): 18 s on 16 vCPUs (AMD EPYC)."]}}